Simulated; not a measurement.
{"formula": "Na2InAlF6", "space_group": "R3", "property": "effective masses", "method": {"name": "r²SCAN without spin–orbit coupling or phonons, as the bare bands' conductivity masses, averaged over each edge's carriers at 300 K", "program": "The DFT code and BoltzTraP2 26.3.1", "known_error": "We have no test on bands as narrow as its holes', whose masses depend strongly on the functional, and whose real carriers often hop as small polarons, while in our tests the electrons' masses of 12 semiconductors were 8% off HSE06's."}, "notes": ["A carrier's mass is the harmonic mean over directions.", "The distance to the next band is the least at one k-point, among the states within 0.1 eV of the edge.", "Coordinates of k are in the reciprocal axes of the conventional cell.", "The remaining notes are on the crystal's structure and ground state.", "The gap of a halide in r²SCAN is typically 25 to 35% too narrow, by our tests."], "structure": {"cell": {"a": 5.586, "c": 15.927}, "sites": [["Na", "3a", 0, 0, 0], ["Na", "3a", 0, 0, 0.4645], ["In", "3a", 0, 0, 0.2092], ["Al", "3a", 0, 0, 0.663], ["F", "9b", 0.0556, 0.7725, 0.5913], ["F", "9b", 0.082, 0.3751, 0.3884]], "relaxed_in": "r²SCAN", "starting_structure": "a calculated one from the Alexandria database"}, "values": {"electron_mass_mₑ": 0.91, "electron_masses_by_direction_mₑ": {"in the ab plane": 1.1, "along c": 0.7}, "electron_density_of_states_mass_mₑ": 0.91, "effective_density_of_conduction_states_at_300_K_per_cm3": 2.2e+19, "conduction_bottom_at": "zone-boundary point k = (0, 0, 1.5)", "distance_to_the_next_conduction_band_eV": 2.15, "hole_mass_mₑ": 5.8, "hole_masses_by_direction_mₑ": {"in the ab plane": 4.2, "along c": 24}, "hole_density_of_states_mass_mₑ": 18, "effective_density_of_valence_states_at_300_K_per_cm3": 2e+21, "valence_top_at": "near k = (0.69, −0.38, 0.53)", "distance_to_the_next_valence_band_eV": 2.6}, "ground_state": {"method": "r²SCAN", "program": "dft", "energy_above_hull_meV_per_atom": 72, "magnetic_order": "none"}, "notes_on_the_results": {"notes": ["The valence band comes within 0.02 eV of its top at a point near k = (0.33, 0.33, 0) too."]}, "run_times": {"this_property": ["r²SCAN single point with band energies, 3 runs (10 atoms, 4×4×4 k-mesh): from 7 s (bands at 1 k-point) to 20 s (bands at 94 k-points) on 4 vCPUs (Intel Xeon), summing to 40 s.", "r²SCAN single point with band energies, 3 runs (10 atoms, 4×4×4 k-mesh): from 12 s (bands at 296 k-points) to 20 s (bands at 320 k-points) on 16 vCPUs (Intel Xeon), summing to 46 s.", "BoltzTraP2, band interpolation and Boltzmann transport (10 atoms, 2 bands, 424 irreducible k-points): 5 s on 4 vCPUs (Intel Xeon).", "Together these used 15 vCPU-minutes."]}}